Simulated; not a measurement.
{"formula": "Sc2InSn3", "space_group": "I4_1/amd", "property": "plasma frequency and Fermi velocity", "method": {"name": "r²SCAN", "program": "The DFT code and BoltzTraP2 26.3.1", "known_error": "In our tests on 28 metals, its plasma frequencies missed the measured ones by 13% in the median and were mostly too high, most of all in the magnets Fe and FeSn, at 1.7 and 2.6 times the measured."}, "notes": ["BoltzTraP2 interpolated the bands from 106 irreducible k-points. The sums over the Fermi surface are at 300 K, without spin–orbit coupling. The plasma frequency is Drude's, unscreened. All electrons are taken to have one mean free path λ, which isn't calculated. Correlations that make electrons heavier are left out."], "structure": {"origin_choice": 2, "cell": {"a": 4.231, "c": 31.146}, "sites": [["Sc", "8e", 0, 0.25, 0.2036], ["In", "4a", 0, 0.75, 0.125], ["Sn", "4b", 0, 0.25, 0.375], ["Sn", "8e", 0, 0.25, 0.0343]], "relaxed_in": "r²SCAN", "starting_structure": "a calculated one, made by putting other elements into a structure from the Materials Project or the Crystallography Open Database and relaxing it with the learned potential PET-OMat"}, "values": {"plasma_frequency_eV": 4.29, "rms_fermi_velocity_1e5_m_per_s": 6.3, "resistivity_times_mean_free_path_1e-16_ohm_m2": 18.3, "lowest_plasma_frequency_eV": 2.61, "highest_plasma_frequency_eV": 4.92, "resistivity_times_mean_free_path_along_best_axis_1e-16_ohm_m2": 14.1, "resistivity_times_mean_free_path_along_worst_axis_1e-16_ohm_m2": 44.3}, "ground_state": {"method": "r²SCAN", "program": "dft", "energy_above_hull_meV_per_atom": 0, "magnetic_order": "none"}, "notes_on_the_results": {"notes": ["The plasma frequency is 4.92 eV in the ab plane and 2.61 along c, with a root mean square of 4.29. On their own k-mesh, these sums have 0.41 states per eV and atom at the Fermi level.", "The resistivity times λ is 14.1 × 10⁻¹⁶ Ω m² in the ab plane and 44.3 along c, with a harmonic mean of 18.3."]}, "run_times": {"this_property": ["r²SCAN single point with band energies (12 atoms, 243 k-points, bands at 35 k-points): 23 s on 4 vCPUs (AMD EPYC).", "r²SCAN single point with band energies, 2 runs (12 atoms, 243 k-points): 12 s (bands at 106 k-points) and 31 s (bands at 320 k-points) on 16 vCPUs (AMD EPYC).", "BoltzTraP2, band interpolation and Boltzmann transport, 2 runs (12 atoms): 3 s (7 bands, 35 irreducible k-points) and 5 s (8 bands, 106 irreducible k-points) on 4 vCPUs (AMD EPYC).", "Together these used 14 vCPU-minutes."]}}